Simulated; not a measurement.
{"formula": "CrGeSe4", "space_group": "C2/m", "property": "plasma frequency and Fermi velocity", "method": {"name": "r²SCAN+rVV10", "program": "The DFT code and BoltzTraP2 26.3.1", "known_error": "In our tests on 28 metals, its plasma frequencies missed the measured ones by 13% in the median and were mostly too high, most of all in the magnets Fe and FeSn, at 1.7 and 2.6 times the measured."}, "notes": ["BoltzTraP2 interpolated the bands from 678 irreducible k-points. The sums over the Fermi surface are at 300 K, without spin–orbit coupling. The plasma frequency is Drude's, unscreened. All electrons are taken to have one mean free path λ, which isn't calculated. Correlations that make electrons heavier are left out.", "These are the figures of the magnetic order that is given, and can change much with that order.", "The remaining notes are on the crystal's structure and ground state.", "Without a U, r²SCAN+rVV10 can turn an insulating sulfide or selenide with moments into a metal, as r²SCAN did GaV₄S₈ in our tests, though most such metals had no gap in HSE06 either.", "r²SCAN+rVV10 can give a metal moments that are too large, or that the real one lacks, and can choose the wrong order."], "values": {"plasma_frequency_eV": 2.2, "rms_fermi_velocity_1e5_m_per_s": 3.05, "resistivity_times_mean_free_path_1e-16_ohm_m2": 32.7, "lowest_plasma_frequency_eV": 1.02, "highest_plasma_frequency_eV": 3.29, "resistivity_times_mean_free_path_along_best_axis_1e-16_ohm_m2": 14.8, "resistivity_times_mean_free_path_along_worst_axis_1e-16_ohm_m2": 133}, "structure": {"cell": {"a": 12.011, "b": 3.482, "c": 6.366, "beta": 101.13}, "sites": [["Cr", "2a", 0, 0, 0], ["Ge", "2d", 0, 0.5, 0.5], ["Se", "4i", 0.124, 0, 0.3617], ["Se", "4i", 0.3782, 0, 0.126]], "relaxed_in": "r²SCAN+rVV10", "starting_structure": "a calculated one from the Alexandria database"}, "ground_state": {"method": "r²SCAN+rVV10", "program": "dft", "energy_above_hull_meV_per_atom": 90, "magnetic_order": "antiferromagnetic"}, "notes_on_the_results": {"notes": ["The plasma frequency is 3.29 eV along b, 1.62 at 5° from the normal to the bc plane and 1.02 at 5° from c, with a root mean square of 2.20. On their own k-mesh, these sums have 0.43 states per eV and atom at the Fermi level.", "The resistivity times λ is 14.8 × 10⁻¹⁶ Ω m² along b, 60.0 at 4° from the normal to the bc plane and 133 at 4° from c, with a harmonic mean of 32.7."]}, "run_times": {"this_property": ["r²SCAN+rVV10 single point with band energies, 5 runs (12 atoms, 384 k-points, spin-polarised): from 49 s (bands at 678 k-points) to 1.8 min (bands at 320 k-points) on 16 vCPUs, summing to 6.8 min.", "BoltzTraP2, band interpolation and Boltzmann transport, 3 runs (12 atoms, 16 bands): from 6 s (91 irreducible k-points) to 7 s (678 irreducible k-points) on 4 vCPUs (AMD EPYC), summing to 19 s.", "Together these used 1.8 vCPU-hours."]}}